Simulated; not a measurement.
{"property": "core-level binding energies and their shifts (XPS)", "surface": "hydroxylated monoclinic HfO₂(-111), with 2.3 terminal OH and 2.3 bridging OH per nm²", "species": "Zr(NMe2)4 (tetrakis(dimethylamido)zirconium), after a reaction on the surface. It is split into C6H18N3Zr (bonded to the surface's Hf and O) and C2H7N (with H from the slab, with no bond to the surface). Within the adsorbate 1 Zr–N bond opened. Within the slab 1 O–H bond opened.", "structure_from": "r²SCAN+rVV10 in our DFT code relaxed it, after a search with a learned potential. That search was for the whole adsorbate and met this product on the way, so other products may lie lower, and the barrier to it wasn't calculated. In that functional it lies at -4.16 eV from the clean slab and the free adsorbate.", "series": ["Core levels of the products of the adsorption of compounds of Zr on hydroxylated monoclinic HfO₂(-111), with 2.3 terminal OH and 2.3 bridging OH per nm², changing the ligands", "Core levels of the products of the adsorption of the compounds M(NMe2)4 on hydroxylated monoclinic HfO₂(-111), with 2.3 terminal OH and 2.3 bridging OH per nm², changing the central atom M", "Core levels of the products of the adsorption of Zr(NMe2)4 on hydroxylated crystalline oxides, changing the oxide", "Core levels of the products of the adsorption of Zr(NMe2)4 on hydroxylated HfO₂, changing its form and face", "Core levels of the products of the adsorption of Zr(NMe2)4 on the metals, nitrides and oxides that meet in selective deposition, changing the surface", "Core levels of the products of the adsorption of Zr(NMe2)4 on monoclinic HfO₂(-111), changing how the surface is ended"], "slab": "The slab was cut from the bulk crystal, with 3 trilayers, of which the lowest is held. Water was split on it, at places that were sought with the learned potential PET-MAD and ranked in r²SCAN+rVV10. Its back has the same ending, which is held too. Here its cell has 36 H, 78 O, 36 Hf, Zr, 8 C and 4 N in all, on 1.31 nm², which makes 0.76 of the added species per nm². A terminal OH can lean over to bridge two Hf at almost no change of energy, so an adsorbate can move it. On the like face of ZrO₂ every OH is bridging.", "definition": "A binding energy is the energy that takes one electron out of that atom's core shell, with the other electrons relaxed and the nuclei held, as in the main line of an X-ray photoelectron spectrum (XPS). It counts from the clean face's vacuum level, with the substrate's own lines held where they are on the clean face, as spectra are aligned in practice. A measured spectrum counts from the sample's Fermi level, and so lies several eV lower, so it's the distances between the lines here, the substrate's included, that compare with one. A shift is this line less the other, so that a positive one is a higher binding energy. Its initial-state part is the change in the depth of the shell's Kohn–Sham level without a hole, and its final-state part is the rest, which is negative where the hole is better screened. Satellites, multiplets and vibrations are left out.", "method": "Plane-wave PAW DFT in VASP 6.6.1, in r²SCAN, HSE06 and PBEsol, all on that one structure, with a cutoff of 450 eV, real-space projectors, Gaussian smearing of 0.05 eV, the Γ point, and the Coulomb kernel cut off across the vacuum. The PAW files are H, O, Hf_sv_GW, Zr_sv, C and N_GW. Each energy is the difference of two self-consistent total energies, with and without the hole (ΔSCF). The hole is spherical and has no spin, and the rest of the core is frozen. The runs have no spin. The electron leaves the slab. Our own classical correction turns the thin slab, with a hole in every cell, into a thick solid with one hole. It treats the hole as a charge in a layered dielectric (after Komsa and Pasquarello, Phys. Rev. Lett. 110, 095505, 2013), whose permittivity is the slab's own answer to a field in r²SCAN. With a hole the bands' fillings are held, with few or no empty bands, so VASP's warnings of too few bands and of their order are expected. The energy is minimised until a step gains under 3 meV, or for at most 16 steps (twice, if those still gain over 30), in PBEsol from the ground state's orbitals, and then in each other functional from the last one's. That aims at the state which grows out of the ground state, though where the hole pulls an empty level down, electrons can drift into it. Charges are Bader's, from critic2, and count the hole's own. They're only a rough guide to a shift, since a hole makes its atom's basin swell, and the border between two atoms of one element moves easily. So a species' gain of Bader electrons overstates what the hole draws from the slab, most of all where its atom is bonded to the surface. A bond here is a distance within about 0.4 Å of the sum of two covalent radii.", "scale": "The calculation gives only differences, so each functional is made to match one measured line of each element, which no shift depends on: Zr 3d5/2 at 178.8 eV from the Fermi level in zirconium (as given by the X-Ray Data Booklet), with HSE06 made to match r²SCAN on ZrCl4 gas instead; N 1s at 405.52 eV in NH3 gas (as given by Jana and Herbert, 2023); C 1s at 290.84 eV in CH4 gas (as given by Wang and Chong, 2025); Hf 4f7/2 at 14.2 eV from the Fermi level in hafnium (as given by the X-Ray Data Booklet), with HSE06 made to match r²SCAN on HfCl4 gas instead; O 1s at 539.9 eV in H2O gas (as given by Ozaki et al., 2016). ", "known_errors": "Our lab check was on OH, water and small molecules on oxides, half of them on TiO₂. r²SCAN missed 14 measured shifts between two lines of one element in one sample by 0.30 eV on average, or 11% of their mean size (HSE06 by 0.31 eV and PBEsol by 0.29 eV), and by 1.1 at most, and had the right sign in 14 of the 14 of 0.2 eV or more. It missed 4 distances between lines of unlike elements by 0.34 eV on average, or 0.16% (HSE06 by 0.26 eV and PBEsol by 0.53 eV), and by 0.5 at most. That met our own marks. It had no case like this one, with such a species on this sort of substrate, so these values' errors may be larger. A transition metal's own line in a compound is less sure: r²SCAN missed 6 measured shifts of Ti, Cr, Fe and Co between gases by 0.45 eV on average, or 18% (HSE06 by 0.30 eV). The scale of Zr and Hf is set in a metallic crystal, and carries over to other materials less well. On such scales r²SCAN's binding energies of gases were off from measurements by -0.1 to +0.1 eV for Sn, -1.2 to -0.3 eV for Ti, -1.1 to -0.3 eV for Cr, +0.3 to +0.4 eV for Fe and +0.2 to +0.9 eV for Co (at most 0.3%), and no other element was tested. A distance between such a line and another element's has that error too, and shifts between like compounds should be surer. On the molecules by which we chose the PAW files, r²SCAN's shifts differed on average from those of all-electron PySCF, whose whole core relaxes, by 0.05 eV for Zr (2%; 4 molecules; 0.05 eV in the final-state part alone), 0.04 eV for N (1%; 8 molecules; 0.02 eV in the final-state part alone), 0.05 eV for C (1%; 10 molecules; 0.03 eV in the final-state part alone), 0.04 eV for Hf (2%; 3 molecules; 0.25 eV in the final-state part alone) and 0.03 eV for O (2%; 8 molecules; 0.05 eV in the final-state part alone). In tests on a few insulators and semiconductors, a line moved by 0.03 eV on average and 0.16 at most with the holes twice as far apart, at the same coverage (21 holes, in PBEsol); by 0.03 eV on average and 0.10 at most with a thicker slab (9 holes, in PBEsol); by 0.01 eV on average and 0.08 at most with a finer k-mesh (15 holes, in PBEsol); by 0.03 eV on average and 0.13 at most with a cutoff of 600 eV and exact projectors (9 holes, in r²SCAN). Between our thin slabs of one compound, the distance of the substrate's own lines from each other varies by up to about 0.4 eV (0.7 in SrTiO₃). No shift of a surface species from a free molecule was checked against measurements, and such a one also has the error of the face's vacuum level. The lines are for this coverage, and include the field of the species in the other cells. In three PBEsol tests outside metals, a quarter of the coverage moved a line by 0.14 to 0.37 eV, or 14 to 27% of the species' change to the vacuum level. A line also depends on its structure: bonds 0.02 Å shorter moved one molecule's Hf 4f by 0.22 eV.", "substrate": {"about": "Its own lines are of a hole on one atom near the clean slab's middle, which is only 5 Å under its outermost atoms, moved by their initial-state shifts to the mean of that element's atoms there.", "binding_energy_eV": {"Hf 4f7/2": {"r²SCAN": 21.33, "HSE06": 21.31, "PBEsol": 20.97}, "O 1s": {"r²SCAN": 535.2, "HSE06": 535.2, "PBEsol": 535.35}}, "standard_deviation_of_those_atoms'_levels_in_r²SCAN_eV": {"Hf": 0.05, "O": 0.21}, "electronic_permittivity_in_the_slab's_middle_in_r²SCAN": 4.5, "change_of_the_vacuum_level_from_the_clean_face's_in_r²SCAN_eV": -0.59}, "lines": [{"line": "Zr 3d5/2", "atom": "Zr1", "which_is": "Zr in C6H18N3Zr, bonded to 3 N, and to 2 O of the surface", "atoms_like_it_with_itself": 1, "bond_lengths_ang": {"N": [2.07, 2.19, 2.21], "surface O": [1.94, 2.23]}, "height_over_the_clean_face's_outermost_heavy_atom_ang": 0.9, "binding_energy_eV": {"r²SCAN": 185.76, "HSE06": 185.78, "PBEsol": 185.46}, "shifts": [{"from": "free Zr(NMe2)4's Zr bonded to 4 N", "eV": {"r²SCAN": 0.55, "HSE06": 0.56, "PBEsol": 0.53}, "initial-state_part_in_r²SCAN_eV": 1.45, "final-state_part_in_r²SCAN_eV": -0.9}], "in_r²SCAN": {"bader_charge_without_and_with_the_hole_e": [2.43, 2.37], "species'_gain_of_bader_electrons_with_the_hole": 0.39, "correction_for_the_hole's_images_already_included_eV": 2.77}}, {"line": "N 1s", "atom": "N2", "which_is": "N in C6H18N3Zr, bonded to 2 C and Zr, and to Hf of the surface", "atoms_like_it_with_itself": 2, "bond_lengths_ang": {"C": [1.47, 1.47], "Zr": [2.19], "surface Hf": [2.35]}, "height_over_the_clean_face's_outermost_heavy_atom_ang": 0.6, "binding_energy_eV": {"r²SCAN": 403.02, "HSE06": 403.11, "PBEsol": 403.16}, "shifts": [{"from": "free Zr(NMe2)4's N bonded to 2 C and Zr", "eV": {"r²SCAN": 0.18, "HSE06": 0.23, "PBEsol": 0.15}, "initial-state_part_in_r²SCAN_eV": 1.23, "final-state_part_in_r²SCAN_eV": -1.05}], "in_r²SCAN": {"bader_charge_without_and_with_the_hole_e": [-1.31, -1.22], "species'_gain_of_bader_electrons_with_the_hole": 0.22, "range_of_the_like_atoms'_initial-state_shifts_from_this_one_eV": [0.0, 0.17], "correction_for_the_hole's_images_already_included_eV": 2.7}}, {"line": "C 1s", "atom": "C3", "which_is": "C in C6H18N3Zr, bonded to 3 H and N", "atoms_like_it_with_itself": 6, "bond_lengths_ang": {"H": [1.09, 1.1, 1.1], "N": [1.44]}, "height_over_the_clean_face's_outermost_heavy_atom_ang": 4.1, "binding_energy_eV": {"r²SCAN": 290.72, "HSE06": 290.76, "PBEsol": 290.69}, "shifts": [{"from": "free Zr(NMe2)4's C bonded to 3 H and N (the mean of 8 such atoms, at 290.89 eV in r²SCAN, which lie from 290.81 to 290.98)", "eV": {"r²SCAN": -0.17, "HSE06": -0.16, "PBEsol": -0.17}, "initial-state_part_in_r²SCAN_eV": 0.67, "final-state_part_in_r²SCAN_eV": -0.84}], "in_r²SCAN": {"bader_charge_without_and_with_the_hole_e": [0.45, -0.73], "species'_gain_of_bader_electrons_with_the_hole": 0.19, "range_of_the_like_atoms'_initial-state_shifts_from_this_one_eV": [-0.15, 0.1], "correction_for_the_hole's_images_already_included_eV": 3.12}}, {"line": "N 1s", "atom": "N4", "which_is": "N in C6H18N3Zr, bonded to 2 C and Zr", "atoms_like_it_with_itself": 1, "bond_lengths_ang": {"C": [1.44, 1.45], "Zr": [2.07]}, "height_over_the_clean_face's_outermost_heavy_atom_ang": 2.9, "binding_energy_eV": {"r²SCAN": 402.63, "HSE06": 402.67, "PBEsol": 402.81}, "shifts": [{"from": "free Zr(NMe2)4's N bonded to 2 C and Zr", "eV": {"r²SCAN": -0.21, "HSE06": -0.21, "PBEsol": -0.2}, "initial-state_part_in_r²SCAN_eV": 0.71, "final-state_part_in_r²SCAN_eV": -0.92}], "in_r²SCAN": {"bader_charge_without_and_with_the_hole_e": [-1.3, -1.21], "species'_gain_of_bader_electrons_with_the_hole": 0.22, "correction_for_the_hole's_images_already_included_eV": 2.94}}, {"line": "N 1s", "atom": "N5", "which_is": "N in C2H7N (which has no bond to the surface), bonded to H and 2 C", "atoms_like_it_with_itself": 1, "bond_lengths_ang": {"H": [1.02], "C": [1.44, 1.45]}, "hydrogen_bonds": ["donated to O, 2.02 Å from the H"], "height_over_the_clean_face's_outermost_heavy_atom_ang": 1.9, "binding_energy_eV": {"r²SCAN": 403.81, "HSE06": 403.84, "PBEsol": 403.84}, "shifts": [{"from": "free Zr(NMe2)4's N bonded to 2 C and Zr", "eV": {"r²SCAN": 0.97, "HSE06": 0.96, "PBEsol": 0.82}, "initial-state_part_in_r²SCAN_eV": 1.0, "final-state_part_in_r²SCAN_eV": -0.03}], "in_r²SCAN": {"bader_charge_without_and_with_the_hole_e": [-1.18, -1.17], "species'_gain_of_bader_electrons_with_the_hole": 0.09, "correction_for_the_hole's_images_already_included_eV": 2.82}}, {"line": "C 1s", "atom": "C6", "which_is": "C in C2H7N (which has no bond to the surface), bonded to 3 H and N", "atoms_like_it_with_itself": 2, "bond_lengths_ang": {"H": [1.09, 1.09, 1.1], "N": [1.45]}, "height_over_the_clean_face's_outermost_heavy_atom_ang": 2.3, "binding_energy_eV": {"r²SCAN": 290.76, "HSE06": 290.78, "PBEsol": 290.69}, "shifts": [{"from": "free Zr(NMe2)4's C bonded to 3 H and N (the mean of 8 such atoms, at 290.89 eV in r²SCAN, which lie from 290.81 to 290.98)", "eV": {"r²SCAN": -0.13, "HSE06": -0.13, "PBEsol": -0.17}, "initial-state_part_in_r²SCAN_eV": 0.52, "final-state_part_in_r²SCAN_eV": -0.65}], "in_r²SCAN": {"bader_charge_without_and_with_the_hole_e": [0.47, -0.74], "species'_gain_of_bader_electrons_with_the_hole": 0.09, "range_of_the_like_atoms'_initial-state_shifts_from_this_one_eV": [0.0, 0.22], "correction_for_the_hole's_images_already_included_eV": 2.9}}, {"line": "Hf 4f7/2", "atom": "Hf7", "which_is": "surface Hf bonded to 6 O, and to N of the species", "atoms_like_it_with_itself": 2, "bond_lengths_ang": {"O": [2.09, 2.1, 2.11, 2.11, 2.2, 2.28], "species N": [2.35]}, "height_over_the_clean_face's_outermost_heavy_atom_ang": -1.8, "binding_energy_eV": {"r²SCAN": 21.28, "HSE06": 21.28, "PBEsol": 20.9}, "shifts": [{"from": "the substrate's own line", "eV": {"r²SCAN": -0.05, "HSE06": -0.02, "PBEsol": -0.07}, "initial-state_part_in_r²SCAN_eV": -0.02, "final-state_part_in_r²SCAN_eV": -0.03}], "in_r²SCAN": {"bader_charge_without_and_with_the_hole_e": [2.64, 2.76], "range_of_the_like_atoms'_initial-state_shifts_from_this_one_eV": [0.0, 0.09], "correction_for_the_hole's_images_already_included_eV": 2.5}}, {"line": "O 1s", "atom": "O8", "which_is": "surface O bonded to 3 Hf, and to Zr of the species", "atoms_like_it_with_itself": 1, "bond_lengths_ang": {"Hf": [2.2, 2.21, 2.27], "species Zr": [2.23]}, "height_over_the_clean_face's_outermost_heavy_atom_ang": -1.3, "binding_energy_eV": {"r²SCAN": 535.08, "HSE06": 535.11, "PBEsol": 535.21}, "shifts": [{"from": "the substrate's own line", "eV": {"r²SCAN": -0.12, "HSE06": -0.08, "PBEsol": -0.14}, "initial-state_part_in_r²SCAN_eV": -0.07, "final-state_part_in_r²SCAN_eV": -0.05}], "in_r²SCAN": {"bader_charge_without_and_with_the_hole_e": [-1.37, -0.84], "correction_for_the_hole's_images_already_included_eV": 2.56}}, {"line": "O 1s", "atom": "O9", "which_is": "surface O bonded to Hf, and to Zr of the species", "atoms_like_it_with_itself": 1, "bond_lengths_ang": {"Hf": [2.07], "species Zr": [1.94]}, "hydrogen_bonds": ["accepted from O, 1.86 Å from the H", "accepted from N, 2.02 Å from the H"], "height_over_the_clean_face's_outermost_heavy_atom_ang": 0.0, "binding_energy_eV": {"r²SCAN": 534.94, "HSE06": 534.92, "PBEsol": 535.09}, "shifts": [{"from": "the substrate's own line", "eV": {"r²SCAN": -0.26, "HSE06": -0.27, "PBEsol": -0.25}, "initial-state_part_in_r²SCAN_eV": -0.17, "final-state_part_in_r²SCAN_eV": -0.09}], "in_r²SCAN": {"bader_charge_without_and_with_the_hole_e": [-1.26, -0.78], "correction_for_the_hole's_images_already_included_eV": 2.65}}], "agreement_of_the_functionals": {"shifts_whose_sign_they_agree_on": 7, "shifts_whose_sign_they_disagree_on": 0, "other_shifts_within_0.1_eV_of_zero_in_one_or_more": 2, "their_mean_span": "0.05 eV, or 17% of the shifts' mean size"}, "clean_face's_top_atoms'_binding_energies_in_r²SCAN_eV": ["O bonded to H and Hf, 0.0 Å deep: 535.96", "Hf bonded to 7 O, 1.9 Å deep: 21.28", "Hf bonded to 7 O, 2.2 Å deep: 21.59", "O bonded to H and 2 Hf, 0.6 Å deep: 536.22", "O bonded to 3 Hf, 1.3 Å deep: 534.75", "O bonded to 3 Hf, 1.2 Å deep: 535.15", "Hf bonded to 6 O, 1.9 Å deep: 21.52", "O bonded to 4 Hf, 2.8 Å deep: 535.51", "O bonded to 3 Hf, 2.0 Å deep: 534.75", "O bonded to 3 Hf, 1.7 Å deep: 535.11", "O bonded to 3 Hf, 3.2 Å deep: 535.19"], "structure": {"about": "In Å, with z along the outward normal. The atoms with lines are numbered, and the rest of the species and the slab's nearest atoms follow.", "cell_ang": [[11.87, 0.0, 0.0], [-4.945, 11.033, 0.0], [0.0, 0.0, 26.0]], "atoms": ["Zr1 0.00 0.00 0.00", "N2 1.12 -1.86 -0.32", "C3 0.51 0.01 3.21", "N4 -0.28 -0.28 2.03", "N5 -3.92 0.87 1.00", "C6 -4.97 -0.02 1.45", "Hf7 0.95 -1.95 -2.66", "O8 0.53 0.15 -2.16", "O9 -1.74 -0.03 -0.87", "H -3.29 0.40 0.35", "C -0.41 2.80 0.26", "N 0.81 2.05 -0.12", "C 1.87 2.48 0.81", "H -0.74 2.53 1.28", "H -0.24 3.88 0.24", "H -1.24 2.60 -0.42", "H 2.24 3.48 0.56", "H 2.72 1.80 0.77", "H 1.49 2.51 1.84", "C 0.77 -3.04 0.48", "C 2.34 -1.25 0.22", "H 0.86 -2.81 1.55", "H -0.25 -3.36 0.27", "H 1.46 -3.87 0.26", "H 2.55 -0.28 -0.26", "H 3.21 -1.88 0.04", "H 2.25 -1.11 1.31", "C -1.48 -1.02 2.39", "H 1.43 0.52 2.94", "H 0.78 -0.90 3.75", "H -0.04 0.66 3.91", "H -2.04 -1.31 1.49", "H -1.23 -1.95 2.93", "H -2.16 -0.43 3.01", "C -4.42 2.08 0.40", "H -4.55 -0.95 1.81", "H -5.52 0.45 2.28", "H -5.71 -0.25 0.66", "H -3.63 2.63 -0.10", "H -5.25 1.87 -0.32", "H -4.86 2.74 1.15", "H -2.63 -1.64 -1.15", "Hf -1.60 0.52 -2.86", "O 0.99 -2.13 -4.74", "O 2.05 -3.73 -2.83", "O 2.97 -1.34 -2.63", "O -0.33 -3.53 -2.09", "O 3.23 1.32 -1.54", "H 3.76 2.06 -1.15", "H 5.29 3.61 -0.39", "Hf 1.43 2.15 -2.42", "O 3.82 -3.83 -0.92", "O -1.12 -1.44 -3.48", "O 0.36 4.04 -2.11", "O -5.91 0.22 -2.08", "Hf -4.69 1.80 -2.80", "H 3.00 -5.33 -1.15", "H 4.67 -3.92 -0.46", "O -0.34 2.11 -3.64", "O -2.66 2.36 -2.62", "O 4.46 3.65 -0.88", "O -3.57 -0.02 -2.85", "O -5.10 3.84 -2.23", "O 2.41 1.13 -3.99", "O -3.15 -2.39 -1.52"]}, "run_times": ["the ground state of a slab in VASP, in PBEsol and then r²SCAN and then HSE06, with its answer to a field (163 atoms): 3,330 s on 16 vCPUs (AMD EPYC).", "a core hole of a slab in VASP, in PBEsol and then r²SCAN and then HSE06, 9 runs (163 atoms): 2,142 to 4,706 s each on 16 vCPUs (AMD EPYC)."]}